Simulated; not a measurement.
{"formula": "BaZrF6", "space_group": "P2_1/c", "property": "Seebeck coefficient against doping and temperature", "of": {"carriers": "electrons"}, "method": {"name": "Boltzmann equation at a constant relaxation time, on r²SCAN's bands with spin–orbit coupling", "program": "The DFT code and BoltzTraP2 26.3.1", "known_error": "In our only tests with gaps over 1 eV in r²SCAN, on three oxides and TiCoSb, whose gaps reach 2.2 eV, it fell short of all 14 measured coefficients, typically by a third."}, "notes": ["BoltzTraP2 interpolated the bands from 37 k-points that symmetry leaves distinct, and misses further points near the edges by about 3 meV.", "Each mass is that of one parabolic band with as many electrons and the same conductivity or Seebeck coefficient.", "The values without an axis are for grains of all orientations side by side. In so low a symmetry the axes are the conductivity's principal ones, which are found anew at each doping and temperature.", "While one sign of carrier conducts, the coefficient depends on how the relaxation time changes with energy, and not on its length. The second set of values has scattering in proportion to the density of states, which in doped crystals missed measurements by more, nearly always falling short, and sometimes had the wrong sign.", "Doping only moves the Fermi level in the static crystal's bands, which is crude at 10²¹ per cm³. Phonon drag and polarons are left out, and whether the crystal can be so doped or so heated isn't calculated.", "The remaining notes are on the crystal's structure and ground state.", "The gap of a halide in r²SCAN is typically 25 to 35% too narrow, by our tests."], "caution": "Some of these results are doubtful; see the notes after them.", "structure": {"cell": {"a": 6.527, "b": 9.502, "c": 9.199, "beta": 127.25}, "sites": [["Ba", "4e", 0.0892, 0.181, 0.3618], ["Zr", "4e", 0.3802, 0.5362, 0.6355], ["F", "4e", 0.0485, 0.0316, 0.8855], ["F", "4e", 0.1803, 0.719, 0.5302], ["F", "4e", 0.228, 0.04, 0.6777], ["F", "4e", 0.3371, 0.1551, 0.2106], ["F", "4e", 0.426, 0.6041, 0.8595], ["F", "4e", 0.483, 0.6234, 0.4707]], "relaxed_in": "r²SCAN", "starting_structure": "a measured one from the Crystallography Open Database"}, "values": {"net_doping_per_cm3": [1e+18, 1e+19, 1e+20, 1e+21], "seebeck_coefficient_microvolt_per_K": {"300 K": [-705, -507, -310, -125], "600 K": [-787, -589, -390, -195], "900 K": [-824, -625, -427, -229]}, "seebeck_coefficient_with_scattering_by_density_of_states_microvolt_per_K": {"300 K": [-646, -448, -251, -63], "600 K": [-739, -541, -342, -148], "900 K": [-788, -590, -392, -195]}, "seebeck_coefficient_by_axis_microvolt_per_K": {"best conducting": {"300 K": [-708, -509, -312, -120], "600 K": [-771, -572, -374, -175], "900 K": [-804, -605, -407, -207]}, "second": {"300 K": [-698, -500, -304, -124], "600 K": [-802, -603, -406, -216], "900 K": [-844, -646, -448, -251]}, "third": {"300 K": [-711, -513, -319, -158], "600 K": [-820, -622, -424, -229], "900 K": [-845, -647, -448, -249]}}, "conductivity_over_relaxation_time_1e18_per_ohm_m_s": {"300 K": [0.0037, 0.037, 0.36, 2.7], "600 K": [0.0017, 0.017, 0.17, 1.4], "900 K": [0.0011, 0.011, 0.1, 0.96]}, "conductivity_over_relaxation_time_by_axis_1e18_per_ohm_m_s": {"best conducting": {"300 K": [0.0066, 0.066, 0.64, 5.0], "600 K": [0.0028, 0.028, 0.28, 2.4], "900 K": [0.0016, 0.016, 0.16, 1.4]}, "second": {"300 K": [0.0033, 0.033, 0.31, 2.3], "600 K": [0.0015, 0.015, 0.15, 1.3], "900 K": [0.001, 0.01, 0.1, 0.97]}, "third": {"300 K": [0.0012, 0.012, 0.12, 0.87], "600 K": [0.0007, 0.007, 0.069, 0.62], "900 K": [0.0005, 0.005, 0.049, 0.46]}}, "fermi_level_above_the_conduction_band_bottom_eV": {"300 K": [-0.16, -0.1, -0.04, 0.03], "600 K": [-0.39, -0.27, -0.15, -0.02], "900 K": [-0.63, -0.46, -0.28, -0.09]}, "conductivity_mass_in_electron_masses": {"300 K": [7.6, 7.6, 7.9, 10], "600 K": [17, 17, 17, 20], "900 K": [27, 27, 27, 29]}, "seebeck_mass_in_electron_masses": {"300 K": [5.2, 5.2, 5.1, 4.8], "600 K": [4.9, 4.9, 4.8, 4.6], "900 K": [4.3, 4.3, 4.3, 4.1]}, "highest_power_factor_over_relaxation_time_1e10_W_per_m_K2_s": {"300 K": 5.0, "600 K": 5.5, "900 K": 5.0}, "doping_at_that_power_factor_per_cm3": {"300 K": 5e+20, "600 K": 1e+21, "900 K": 1e+21}, "seebeck_coefficient_at_that_power_factor_microvolt_per_K": {"300 K": -184, "600 K": -195, "900 K": -229}, "gap_of_these_bands_eV": 7.26}, "ground_state": {"method": "r²SCAN", "program": "dft", "energy_above_hull_meV_per_atom": 0, "magnetic_order": "none"}, "notes_on_the_results": {"notes": ["The electrons are so heavy that they may hop rather than move in bands, which the calculation assumes.", "The bands have a gap of 7.26 eV, against a gap of 7.26 eV without spin–orbit coupling.", "Within 0.3 eV of their bottom, the conduction bands have minima at the zone-boundary point k = (0.5, 0, 0) (one valley), at the zone-boundary point k = (0.5, 0, −0.5) (one valley, 0.08 eV higher), at the zone-boundary point k = (0.5, 0, −0.5) (one valley, 0.11 eV higher), at the zone-boundary point k = (0.5, 0.5, −0.5) (one valley, 0.13 eV higher) and further off at other points. Here k is in the reciprocal axes of the conventional cell. Valleys with a barrier of under 15 meV between them count as one.", "The highest power factor is sought among the dopings of 10¹⁷ to 10²¹ per cm³ that give the coefficient the carriers' own sign, and leave the Fermi level within 0.5 eV of the gap. At 600 and 900 K it is still rising at one of those limits."]}, "run_times": {"this_property": ["r²SCAN+SOC single point with band energies, 2 runs (32 atoms, 24 k-points): 41 s (bands at 32 k-points) and 44 s (bands at 41 k-points) on 16 vCPUs (AMD EPYC).", "BoltzTraP2, band interpolation and Boltzmann transport (32 atoms, 44 bands, 37 irreducible k-points): 6 s on 4 vCPUs (Intel Xeon).", "BoltzTraP2, band interpolation and search for valleys (32 atoms, 44 bands, 37 irreducible k-points): 2 s on 4 vCPUs (Intel Xeon).", "Together these used 23 vCPU-minutes."]}}